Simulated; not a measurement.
{"formula": "Pb3SnCl8", "space_group": "C2", "property": "relaxed structure and formation energy", "method": {"name": "r²SCAN+rVV10", "program": "dft"}, "notes": ["DFT took every step of the relaxation. No distortion of lower symmetry was looked for, except any that an order of spins or orbitals brings, so the crystal may be unstable against one.", "The values with spin–orbit coupling rest on a further run, with no atom moved. All the others leave it out. In our tests on four compounds of Pb, formation energies lay 0.12 eV per atom below measured enthalpies on average without the coupling, and 0.03 below with it.", "The hull is built from a list of measured and predicted phases of these elements, in the same method. Most of those were relaxed by a learned potential and then loosely by DFT, which in a few left the potential's cell as it was.", "Without spin–orbit coupling, which lowers free atoms of Tl, Pb, Bi and Po, the cohesive energy is too high.", "A label such as Pb1 counts that element's sites, in the structure's order.", "The formation energy is relative to fcc Pb, grey Sn and Cl₂ molecules.", "Our list of phases has no other structure of this formula, so none was compared.", "Without spin–orbit coupling, the gap in r²SCAN+rVV10 of a halide of Tl or Pb is typically about 10% too narrow.", "With spin–orbit coupling a gap in r²SCAN+rVV10 is usually too narrow, so it needn't be nearer the real one than the gap without."], "caution": "Some of these results are doubtful; see the notes after them.", "structure": {"cell": {"a": 9.054, "b": 13.51, "c": 6.767, "beta": 125.66}, "sites": [["Pb", "2a", 0, 0, 0], ["Pb", "2a", 0, 0.4314, 0], ["Pb", "2b", 0, 0.7439, 0.5], ["Sn", "2b", 0, 0.3133, 0.5], ["Cl", "4c", 0.13, 0.1812, 0.3623], ["Cl", "4c", 0.1364, 0.5696, 0.8538], ["Cl", "4c", 0.1906, 0.9248, 0.4976], ["Cl", "4c", 0.1986, 0.8206, 0.0042]], "relaxed_in": "r²SCAN+rVV10", "before_relaxation": {"source": "a calculated one from the Alexandria database", "space_group": "P1", "cell": {"a": 5.745, "b": 9.451, "c": 9.645, "alpha": 69.48, "beta": 89.33, "gamma": 74.24}, "sites": [["Pb", "1a", 0, 0, 0], ["Pb", "1a", 0.0999, 0.8225, 0.5854], ["Pb", "1a", 0.3072, 0.3863, 0.9983], ["Sn", "1a", 0.4092, 0.2049, 0.5884], ["Cl", "1a", 0.0946, 0.8282, 0.2921], ["Cl", "1a", 0.1355, 0.7205, 0.9144], ["Cl", "1a", 0.2401, 0.4914, 0.6765], ["Cl", "1a", 0.2903, 0.3501, 0.311], ["Cl", "1a", 0.4637, 0.0671, 0.9686], ["Cl", "1a", 0.5663, 0.9069, 0.5675], ["Cl", "1a", 0.849, 0.3146, 0.0143], ["Cl", "1a", 0.9801, 0.1432, 0.6361]]}}, "values": {"formation_energy_eV_per_atom": -1.352, "energy_above_hull_meV_per_atom": 51, "cohesive_energy_eV_per_atom": 3.29, "band_gap_eV": 2.77, "gap_is_direct": false, "least_direct_gap_eV": 2.97, "density_g_per_cm3": 5.06, "volume_Å3_per_atom": 28.02, "magnetic_order": "none", "formation_energy_with_spin_orbit_eV_per_atom": -1.27, "band_gap_with_spin_orbit_eV": 2.4, "least_direct_gap_with_spin_orbit_eV": 2.6, "dimensions_of_bonding": 3, "is_polar": true, "nearest_neighbours_Å": {"Sn–Cl": 2.59, "Pb–Cl": 2.72}, "neighbours": {"Pb1 and Pb3": "8 Cl at 2.93 to 3.17 Å", "Pb2": "6 Cl (2 at 2.72, 2 at 2.88 and 2 at 3.13 Å)", "Sn": "6 Cl (2 at 2.59, 2 at 2.84 and 2 at 3.17 Å)", "Cl1": "1 Sn at 2.59 Å and 2 Pb at 3.03 and 3.17 Å", "Cl2": "3 Pb (1 at 2.72, 1 at 2.98 and 1 at 3.06 Å)", "Cl3": "3 Pb (1 at 2.88, 1 at 2.93 and 1 at 3.00 Å) and 1 Sn at 3.17 Å", "Cl4": "1 Sn at 2.84 Å and 3 Pb (1 at 2.97, 1 at 3.01 and 1 at 3.13 Å)"}, "shortest_distances_of_other_pairs_Å": {"Pb–Sn": 3.74}, "lowest_mixture_of_other_formulas": [{"formula": "PbCl2", "space_group": "Pnma", "share_of_atoms": 0.75, "formation_energy_eV_per_atom": -1.464, "structure_is_from": "the Materials Project"}, {"formula": "SnCl2", "space_group": "Pnma", "share_of_atoms": 0.25, "formation_energy_eV_per_atom": -1.218, "structure_is_from": "the Materials Project"}], "energy_above_that_mixture_meV_per_atom": 51, "lower_form_from_a_second_start": {"space_group": "C2", "cell": {"a": 16.288, "b": 4.927, "c": 8.499, "beta": 100.05}, "sites": [["Pb", "2a", 0, 0.5, 0], ["Pb", "4c", 0.2487, 0.0032, 0.2511], ["Sn", "2b", 0, 0.0583, 0.5], ["Cl", "4c", 0.0618, 0.0067, 0.1889], ["Cl", "4c", 0.062, 0.4971, 0.6854], ["Cl", "4c", 0.1869, 0.0065, 0.5627], ["Cl", "4c", 0.1871, 0.5079, 0.062]]}}, "notes_on_the_results": {"notes": ["The crystal's relaxation began in space group P1 with 12 atoms in the primitive cell, and ended within 0.03 Å of the higher symmetry of space group C2.", "Through their 8 Cl, Pb1 and Pb3 each share edges with 6 Pb and 2 Sn, and corners with 2 Pb and 2 Sn. Through its 6 Cl, Pb2 shares edges with 4 Pb and 2 Sn, and corners with 4 Pb (Pb–Cl–Pb 139 to 149°). Through its 6 Cl, Sn shares edges with 6 Pb, and corners with 4 Pb.", "Started from a learned potential's guess instead, DFT relaxes the crystal into another form, with space group C2 and 27.98 Å³ per atom, which is 7 meV per atom lower, and which the energy above the hull doesn't count.", "Neighbours in that form: Pb1 and Pb2 have 8 Cl at 2.99 to 3.04 Å [PbCl₈ cube]. Sn has 8 Cl at 2.76 to 3.25 Å [SnCl₈ cube]. Cl1 and Cl3 have 3 Pb at 2.99 to 3.04 Å and 1 Sn at 3.00 to 3.01 Å. Cl2 has 2 Sn at 2.76 and 3.25 Å and 2 Pb at 3.02 and 3.04 Å. Cl4 has 4 Pb (2 at 3.00, 1 at 3.02 and 1 at 3.03 Å).", "The other values and the later notes are of the crystal, and not of that form.", "No moments survive from a start with parallel spins.", "The band gap is indirect, from a point near k = (0.53, 0, −0.19) to the zone-boundary point k = (0, 1, 0). The least direct gap lies at the zone-boundary point k = (0, 1, 0). Here k is in the reciprocal axes of the conventional cell."], "on_the_method": {"known_error": "On compounds with a large volume per atom in our tests, it missed measured formation enthalpies by 0.06 eV per atom and volumes by 1.7% on average. Its competing phases and elements may have used any of our builds. Put on one zero, their energies agreed within 0.13 meV per atom in nine of ten, but about one magnetic run in fifty ended in another state."}}, "run_times": {"relaxation_and_ground_state": ["The learned potential PET-MAD, first guess at the structure, which DFT may not use (12 atoms): 22 s on 4 vCPUs (Intel Xeon).", "r²SCAN+rVV10 single point, 2 runs (12 atoms, 24 k-points, spin-polarised): 12 to 15 s each on 16 vCPUs (Intel Xeon).", "r²SCAN+rVV10 single point (12 atoms, 3×3×3 k-mesh): 16 s on 4 vCPUs (Intel Xeon).", "r²SCAN+rVV10 relaxation, 7 runs (12 atoms): from 9 s (3×3×3 k-mesh, 6 steps) to 33 s (24 k-points, 18 steps) on 16 vCPUs (Intel Xeon), summing to 2.0 min.", "r²SCAN+rVV10 single point with band energies, 3 runs (12 atoms, 36 k-points): from 10 s (bands at 50 k-points) to 13 s (bands at 59 k-points) on 16 vCPUs (Intel Xeon), summing to 34 s.", "r²SCAN+rVV10+SOC single point with band energies, 2 runs (12 atoms, 3×3×3 k-mesh): 12 s (with a search for the band edges over many further k-points) and 23 s (bands at 15 k-points) on 16 vCPUs (Intel Xeon).", "Together these used 60 vCPU-minutes."]}}